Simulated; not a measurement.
{"formula": "NiSiSe3", "space_group": "C2/m", "property": "band gap under pressure", "method": {"name": "r²SCAN+rVV10, from cells of slightly less and more volume with the shape and atoms relaxed, at 0 K", "program": "dft", "known_error": "In our tests of r²SCAN on nine mostly stiff crystals without moments, the gap's dE/d ln V was on average 1.0 eV from the measured one and its dE/dP 7 meV per GPa, though a soft crystal's error per GPa can be many times that."}, "notes": ["Its molecules, chains or layers are only weakly bound to one another, so the modulus, and any slope per GPa, is rough."], "caution": "Some of these results are doubtful; see the notes after them.", "values": {"gap_slope_with_pressure_meV_per_GPa": -53.4, "gap_slope_with_log_volume_eV": 1.07, "least_direct_gap_slope_with_log_volume_eV": 0.26, "hydrostatic_bulk_modulus_GPa": 20.1}, "structure": {"cell": {"a": 14.608, "b": 3.471, "c": 9.263, "beta": 104.57}, "sites": [["Ni", "4i", 0.1121, 0, 0.4678], ["Si", "4i", 0.414, 0, 0.2052], ["Se", "4i", 0.1286, 0, 0.9575], ["Se", "4i", 0.3215, 0, 0.3716], ["Se", "4i", 0.425, 0, 0.703]], "relaxed_in": "r²SCAN+rVV10", "starting_structure": "a calculated one from the Alexandria database"}, "ground_state": {"method": "r²SCAN+rVV10", "program": "dft", "energy_above_hull_meV_per_atom": 56, "band_gap_eV": 0.85, "magnetic_order": "none"}, "notes_on_the_results": {"notes": ["With 2% less and more volume (steps of 0.02 in ln V), and the shape and atoms relaxed, the pressure changes by +0.45 and −0.35 GPa, which is a bulk modulus of 20.1 GPa. Each 1% of volume changes a by 0.28%, b by 0.06% and c by 0.59%, and the angles too.", "The r²SCAN+rVV10 gap changes by −22 meV when squeezed and by +21 meV when stretched, so dE/d ln V is 1.07 eV and dE/dP is −53.4 meV per GPa.", "The least direct gap changes by −5 meV when squeezed and by +6 meV when stretched, so its dE/d ln V is 0.26 eV and its dE/dP is −13.1 meV per GPa.", "A slope of under 1 eV in the volume is within the method's error, so even its sign is unsure.", "The remaining notes are on the crystal's structure and ground state.", "The crystal's relaxation moved far from the starting structure.", "At its size, the gap in r²SCAN+rVV10 is typically 20 to 40% too narrow, by our tests, and can be under half the real one."]}, "run_times": {"this_property": ["r²SCAN+rVV10 relaxation in a fixed cell, 9 runs (10 atoms, 180 k-points): from 10 s (1 step) to 30 s (6 steps) on 16 vCPUs (AMD EPYC), summing to 2.8 min.", "r²SCAN+rVV10 single point with band energies, 3 runs (10 atoms, 120 k-points, bands at 54 k-points): 8 to 10 s each on 16 vCPUs (AMD EPYC), summing to 27 s.", "Together these used 52 vCPU-minutes."]}}